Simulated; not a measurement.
{"formula": "MnP2O7", "space_group": "P-1", "property": "Bader charges", "method": {"name": "r²SCAN+U (U = 1.7 eV on Mn), with Bader's analysis of the density", "program": "our DFT code", "known_error": "In our tests on over 100 crystals, our DFT code's and VASP's mean charges of an element differed by 0.01 e in the median, and by about 0.3 e at most, in perchlorates, where our DFT code's match a calculation with all the electrons."}, "notes": ["Sites are numbered by element in the order of the structure's list, and are given only where an element's atoms differ by 0.05 e or more.", "A Bader charge is not an oxidation state: in a salt it's usually smaller, and in an alloy it also counts how the atoms share the space.", "Our own script averages the atoms' charges, and gives any maximum of the density on a bond between two like atoms of a non-metal or metalloid to those atoms.", "The remaining notes are on the crystal's structure and ground state.", "In our tests on oxides, the gap in r²SCAN with a U missed measured ones by 0.5 eV on average, and was about as often too wide as too narrow.", "r²SCAN+U can choose the wrong magnetic order, or give one to a crystal that really has none."], "caution": "The crystal's structure or ground state is in some doubt; see the notes after the results.", "structure": {"cell": {"a": 4.83, "b": 6.637, "c": 8.211, "alpha": 66.85, "beta": 89.54, "gamma": 89.42}, "sites": [["Mn", "2i", 0.2455, 0.2243, 0.238], ["P", "2i", 0.2514, 0.1036, 0.6584], ["P", "2i", 0.2664, 0.4424, 0.8239], ["O", "2i", 0.0535, 0.9565, 0.3123], ["O", "2i", 0.0786, 0.6377, 0.7296], ["O", "2i", 0.1527, 0.2823, 1.0002], ["O", "2i", 0.2798, 0.3206, 0.6929], ["O", "2i", 0.35, 0.1753, 0.4688], ["O", "2i", 0.4362, 0.4918, 0.1631], ["O", "2i", 0.4385, 0.9295, 0.7888]], "relaxed_in": "r²SCAN+U (U = 1.7 eV on Mn)", "starting_structure": "a calculated one from the Materials Project"}, "values": {"mean_charges_e": {"Mn": 2.17, "P": 3.91, "O": -1.43}, "charges_of_unlike_sites_e": {"O1": -1.39, "O2": -1.41, "O3": -1.4, "O4": -1.59, "O5": -1.41, "O6": -1.39, "O7": -1.39}, "mean_basin_volumes_Å3": {"Mn": 6.5, "P": 2.8, "O": 14.9}}, "ground_state": {"method": "r²SCAN+U", "program": "our DFT code", "energy_above_hull_meV_per_atom": 9, "magnetic_order": "ferromagnetic", "kind_of_order_is_decided_in_this_method": false}, "notes_on_the_results": {"notes": ["The basins leave out 4% of the cell, where the density is under 0.001 electrons per bohr³.", "The remaining notes are on the crystal's structure and ground state.", "The crystal lies 9 meV per atom above another structure of this formula, one from the Materials Project in space group P-1 too but with its atoms arranged differently.", "The magnetic order is undecided, since the lowest states are too close to rank with confidence.", "The gap depends on the order: in r²SCAN+U and on the same k-points, another state, with opposed spins and no net moment, has a gap that is 0.09 eV wider."]}, "run_times": {"this_property": ["Our DFT code, r²SCAN+U single point with Bader charges (20 atoms, 160 k-points, spin-polarised): 50 s on 16 vCPUs (AMD EPYC)."]}}